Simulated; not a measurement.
{"formula": "Na3MnCr2Se6", "space_group": "C2/m", "property": "orbital make-up of the electronic states", "method": {"name": "r²SCAN, with Löwdin's projections of the states", "program": "our DFT code", "known_error": "In our tests on 61 crystals, our DFT code and VASP agreed within 0.05 eV on a centre and 1 point on a share nine times in ten, but another choice of orbitals often changes a share by 10 to 60% of itself, and typically moves a centre by 0.1 eV, or by 0.3 for an early metal's d and 0.7 for a metal's p."}, "notes": ["Our DFT code projects the states on free atoms' orbitals, made orthogonal by Löwdin's method, and our own script averages over energy, so counts and shares are approximate.", "A shell's centre is the mean energy of the middle 80% of its filled states, over all its element's atoms, and its marks are the means around their 10% and 90% points. Its count includes its share of the bonds, so a formally empty shell has one too.", "Energies are from the Fermi level, and states are counted down to −12 eV, or −17 for Cr 3d and Se 4p. A shell may have gaps between its marks, so its centre is a mean and needn't be a level. Weight in a distant band can pull a mark far out, and the centre too.", "Densities of states are of both spins, and are converged to about 5%, except beside narrow peaks and in dips. Those at the Fermi level are averaged over about 0.1 eV, so beside a steep edge they take in its tail.", "The rest of the states lies in shells that aren't named, such as most elements' outer s, or in no orbital, as between the atoms. Most metals' empty p shells aren't projected on, so their neighbours' counts and shares take in part of that weight.", "These states are calculated without spin–orbit coupling, which would split Se 4p.", "The remaining notes are on the crystal's structure and ground state.", "Without a U, r²SCAN can turn an insulating sulfide or selenide with moments into a metal, as r²SCAN did GaV₄S₈ in our tests, though most such metals had no gap in HSE06 either.", "r²SCAN can give a metal moments that are too large, or that the real one lacks, and can choose the wrong order."], "caution": "The crystal's structure or ground state is in some doubt; see the notes after the results.", "structure": {"cell": {"a": 6.58, "b": 11.271, "c": 7.146, "beta": 108.32}, "sites": [["Na", "2a", 0, 0, 0], ["Na", "4g", 0, 0.336, 0], ["Mn", "2d", 0, 0.5, 0.5], ["Cr", "4h", 0, 0.1658, 0.5], ["Se", "4i", 0.2246, 0, 0.7104], ["Se", "8j", 0.2356, 0.3325, 0.7007]], "relaxed_in": "r²SCAN", "starting_structure": "a calculated one from the Alexandria database"}, "values": {"filled_shells": {"Mn 3d": {"electrons_per_atom": 5.3, "centre_eV": -3.46, "lower_mark_eV": -4.6, "upper_mark_eV": -1.8}, "Cr 3d": {"electrons_per_atom": 4.7, "centre_eV": -2.37, "lower_mark_eV": -4.7, "upper_mark_eV": -1.2}, "Se 4p": {"electrons_per_atom": 4.9, "centre_eV": -2.87, "lower_mark_eV": -4.6, "upper_mark_eV": -1.1}}, "states_at_the_fermi_level_per_eV_per_atom": 0.28, "mean_states_per_eV_per_atom_in_ranges_from_the_fermi_level": {"−1.5 to 0 eV": 0.42, "−0.3 to 0 eV": 0.28, "0 to 0.3 eV": 0.24, "0 to 1.5 eV": 0.17}, "shares_at_the_fermi_level_percent": {"Se 4p": 63, "Mn 3d": 22, "Cr 3d": 8, "the rest": 8}, "states_at_the_fermi_level_per_eV_per_atom_of_its_element": {"Mn 3d": 0.73, "Cr 3d": 0.13, "Se 4p": 0.36}}, "ground_state": {"method": "r²SCAN", "program": "our DFT code", "energy_above_hull_meV_per_atom": 9, "magnetic_order": "ferromagnetic", "kind_of_order_is_decided_in_this_method": false}, "notes_on_the_results": {"notes": ["Within 1.5 eV of the Fermi level the density of states, per eV and atom and averaged over about 0.1 eV, is highest (0.89) at −1.45 eV. Unaveraged, it is under 0.002, as in a gap or a very light band, from about +0.52 to +1.02 eV.", "The remaining notes are on the crystal's structure and ground state.", "The magnetic order is undecided, since the lowest states are too close to rank with confidence.", "The ground state's Fermi level lies about 0.5 eV below a gap of about 0.5 eV, with 1 hole between them for every 12 atoms."]}, "run_times": {"this_property": ["Our DFT code, r²SCAN single point with density of states (12 atoms, 294 k-points, 1,440-point k-mesh for the density of states, spin-polarised): 2.8 min on 16 vCPUs (Intel Xeon)."]}}